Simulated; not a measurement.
{"formula": "Ta5MnFe4", "space_group": "P4/mmm", "property": "magnetocrystalline anisotropy and orbital moments", "method": {"name": "r²SCAN with spin–orbit coupling, in the projected form, by second variation, summed by tetrahedra", "program": "dft", "known_error": "On 20 ferromagnetic metals in our tests, given their measured structures and orders, it had the measured easy direction for 16 and the anisotropy constant within a factor of two for 10, but another order can reverse its sign. r²SCAN has no unique form for spins that can tilt. On 60 random magnets with small cells, in the DFT code but with smearing, older PAW data and coarser k-meshes, the spin–orbit part in its multicollinear form, which we trust less, differed from the projected form's by a median of 21%, and had the other sign for 6. In the projected form, second variation came within 10% of self-consistent runs for 56 of the 58 of those that had both."}, "notes": ["The anisotropy field is 2K/M, the magnetic hardness is √(K/μ₀M²), and the bound on the energy product is for a coercivity as large as that field.", "With so heavy an element, second variation can be a third off a self-consistent result.", "The anisotropy is for 0 K, and includes the dipolar energy. We haven't tested the orbital moments against measurements.", "An element's sites are numbered as they come in the structure.", "The remaining notes are on the crystal's structure and ground state.", "r²SCAN puts the magnetic metals Cr, Fe and Co too low in energy beside many of their compounds, so one that has been made can seem unstable, most of all where that element is among its competing phases.", "r²SCAN can give a metal moments that are too large, or that the real one lacks, and can choose the wrong order."], "values": {"anisotropy_constant_MJ_per_m3": 1.6, "anisotropy_energy_meV_per_magnetic_atom": 0.36, "easy_axis": "c", "direction_is_clear_of_the_k_point_error": true, "anisotropy_field_T": 13, "magnetic_hardness_parameter": 4.42, "bound_on_the_energy_product_kJ_per_m3": 21, "spin_magnetisation_T": 0.32, "orbital_moments_μB": {"spins along c": {"Ta1": 0.0, "Ta3": 0.005, "Mn": -0.009, "Fe1": 0.045, "Fe2": 0.043}, "spins along [110]": {"Ta1": -0.003, "Ta3": -0.005, "Mn": -0.007, "Fe1": 0.044, "Fe2": 0.041}}}, "structure": {"cell": {"a": 3.056, "c": 15.31}, "sites": [["Ta", "1a", 0, 0, 0], ["Ta", "2g", 0, 0, 0.2005], ["Ta", "2g", 0, 0, 0.4009], ["Mn", "1d", 0.5, 0.5, 0.5], ["Fe", "2h", 0.5, 0.5, 0.1004], ["Fe", "2h", 0.5, 0.5, 0.3016]], "relaxed_in": "r²SCAN", "starting_structure": "a calculated one from the Alexandria database"}, "ground_state": {"method": "r²SCAN", "program": "dft", "energy_above_hull_meV_per_atom": 38, "magnetic_order": "ferromagnetic"}, "notes_on_the_results": {"notes": ["Spin–orbit coupling is added to the collinear state by second variation. In r²SCAN the spin moments within atomic spheres are Ta1 −0.30, Ta2 −0.28, Ta3 −0.13, Mn −0.10, Fe1 1.61, Fe2 1.56 μB. The magnetic atoms are taken to be those of Fe1 and Fe2.", "The easy axis is c. Spins at right angles to it, along [110], cost 0.358 meV per magnetic atom more, so K = 1.60 MJ/m³, to within about 0.11 from the k-points and how they are summed.", "In meV per magnetic atom, the energy along [110] less that along c is made of +0.354 from spin–orbit coupling in second variation with smearing, +0.008 from removing the smearing and −0.005 from the dipolar fields between the atoms (without a sample's shape). Half the change in each element's spin–orbit energy is Ta +0.449, Mn −0.011, Fe −0.014. That splits what two elements cause together equally between them, and would add up to the first part if second order were exact.", "Orbital moments are means over a site's atoms, projected on orthogonalised (Löwdin) atomic orbitals, in second variation, and positive where parallel to the atom's spin.", "The dipolar part is summed over the spin density of the run without spin–orbit coupling. It leaves out each atom's field on itself, taking an atom to be all the points that lie nearest to it. With touching spheres as the atoms, it would be −0.004 meV per magnetic atom, in place of −0.005.", "In its projected form, r²SCAN sees the spin density only along the direction that is being tested, so a tilt of the spins away from that direction has no exchange field.", "The finest k-mesh has 7,776 points. The directions' energies are summed on it by tetrahedra, which have no smearing but converge more slowly with the k-mesh. The density, the spin and orbital moments and the elements' shares have a Gaussian smearing of 0.1 eV. The PAW data and the cutoff, of 561 eV, are the defaults of the DFT code."]}, "run_times": {"this_property": ["r²SCAN single point (10 atoms, 288 k-points, spin-polarised): 58 s on 4 vCPUs (Intel Xeon).", "NumPy and SciPy, dipolar sum over the spin density: 10 s on 4 vCPUs (Intel Xeon).", "r²SCAN single point with force-theorem magnetic anisotropy, continued from the converged state, 2 runs (10 atoms, 288 k-points, spin-polarised): 10 min (2,304-point k-mesh for the non-self-consistent bands) and 19 min (7,776-point k-mesh for the non-self-consistent bands) on 4 vCPUs (Intel Xeon).", "Together these used 2.0 vCPU-hours."]}}